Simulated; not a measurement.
{"formula": "CH3O4PZn", "space_group": "R-3", "property": "orbital make-up of the electronic states", "method": {"name": "r²SCAN+rVV10, with Löwdin's projections of the states", "program": "our DFT code", "known_error": "In our tests on 61 crystals, our DFT code and VASP agreed within 0.05 eV on a centre and 1 point on a share nine times in ten, but another choice of orbitals often changes a share by 10 to 60% of itself, and typically moves a centre by 0.1 eV, or by 0.3 for an early metal's d and 0.7 for a metal's p."}, "notes": ["Our DFT code projects the states on free atoms' orbitals, made orthogonal by Löwdin's method, and our own script averages over energy, so counts and shares are approximate.", "A shell's centre is the mean energy of the middle 80% of its filled states, over all its element's atoms, and its marks are the means around their 10% and 90% points. Its count includes its share of the bonds, so a formally empty shell has one too.", "In our tests against measurement (in arXiv:1505.05245 and arXiv:2007.11150), r²SCAN put the d states of Zn and Cd 1.6 to 3.2 eV too high.", "Energies are from the valence-band top, and states are counted down to −12 eV, or −17 for Zn 3d. A shell may have gaps between its marks, so its centre is a mean and needn't be a level. Weight in a distant band can pull a mark far out, and the centre too.", "The shares of the highest filled and the lowest empty state are means over any states that are degenerate with them. Those within 0.3 eV can differ, since a flatter band nearby can outweigh that state.", "The remaining notes are on the crystal's structure and ground state.", "The gap in r²SCAN+rVV10 is typically 20 to 30% too narrow, by our tests."], "caution": "Some of these results are doubtful; see the notes after them.", "structure": {"cell": {"a": 15.887, "c": 7.664}, "sites": [["Zn", "18f", 0.011, 0.2726, 0.2123], ["H", "18f", 0.014, 0.8681, 0.2256], ["H", "18f", 0.0412, 0.9369, 0.6486], ["H", "18f", 0.1077, 0.8823, 0.9487], ["C", "18f", 0.0601, 0.1599, 0.727], ["P", "18f", 0.0658, 0.4949, 0.2576], ["O", "18f", 0.0017, 0.4625, 0.7077], ["O", "18f", 0.0155, 0.3897, 0.3266], ["O", "18f", 0.055, 0.8742, 0.8705], ["O", "18f", 0.072, 0.2358, 0.4031]], "relaxed_in": "r²SCAN+rVV10", "starting_structure": "a measured one from the Crystallography Open Database"}, "values": {"filled_shells": {"Zn 3d": {"electrons_per_atom": 10.0, "centre_eV": -3.81, "lower_mark_eV": -5.3, "upper_mark_eV": -1.8}, "H 1s": {"electrons_per_atom": 0.6, "centre_eV": -5.71, "lower_mark_eV": -11.5, "upper_mark_eV": -1.9}, "C 2p": {"electrons_per_atom": 3.0, "centre_eV": -4.74, "lower_mark_eV": -7.6, "upper_mark_eV": -1.0}, "P 3p": {"electrons_per_atom": 1.3, "centre_eV": -5.21, "lower_mark_eV": -9.2, "upper_mark_eV": -1.9}, "O 2p": {"electrons_per_atom": 5.0, "centre_eV": -3.24, "lower_mark_eV": -7.1, "upper_mark_eV": -0.6}}, "shares_within_0.3_eV_of_the_valence_band_top_percent": {"O 2p": 70, "Zn 3d": 11, "C 2p": 11, "H 1s": 2, "P 3p": 1, "the rest": 5}, "shares_within_0.3_eV_of_the_conduction_band_bottom_percent": {"H 1s": 13, "C 2p": 9, "O 2p": 6, "P 3p": 3, "the rest": 68}, "shares_of_the_highest_filled_state_percent": {"O 2p": 75, "Zn 3d": 15, "C 2p": 5, "H 1s": 2, "P 3p": 1, "the rest": 3}, "shares_of_the_lowest_empty_state_percent": {"H 1s": 13, "C 2p": 9, "O 2p": 5, "P 3p": 2, "the rest": 72}}, "ground_state": {"method": "r²SCAN+rVV10", "program": "our DFT code", "energy_above_hull_meV_per_atom": 126, "magnetic_order": "none"}, "notes_on_the_results": {"notes": ["What a shell has below the lowest energy that is counted, as in the 2s bands of N, O and F, is left out, so its count can be short. That limit may run through a band here, so the marks and centres of H 1s may depend on it.", "The rest of the states lies in shells that aren't named, such as most elements' outer s, or in no orbital, as between the atoms. At the conduction-band bottom it is so large that the named shells are a poor description. Most metals' empty p shells aren't projected on, so their neighbours' counts and shares take in part of that weight."]}, "run_times": {"this_property": ["Our DFT code, r²SCAN+rVV10 single point with density of states (60 atoms, 4×4×4 k-mesh, 9×9×9 k-mesh for the density of states): 2.5 min on 16 vCPUs (AMD EPYC)."]}}